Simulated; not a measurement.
{"formula": "KAgCO3", "space_group": "Pcca", "property": "orbital make-up of the electronic states", "method": {"name": "r²SCAN, with Löwdin's projections of the states", "program": "our DFT code", "known_error": "In our tests on 61 crystals, our DFT code and VASP agreed within 0.05 eV on a centre and 1 point on a share nine times in ten, but another choice of orbitals often changes a share by 10 to 60% of itself, and typically moves a centre by 0.1 eV, or by 0.3 for an early metal's d and 0.7 for a metal's p."}, "notes": ["Our DFT code projects the states on free atoms' orbitals, made orthogonal by Löwdin's method, and our own script averages over energy, so counts and shares are approximate.", "A shell's centre is the mean energy of the middle 80% of its filled states, over all its element's atoms, and its marks are the means around their 10% and 90% points. Its count includes its share of the bonds, so a formally empty shell has one too.", "What a shell has below the lowest energy that is counted, as in the 2s bands of N, O and F, is left out, so its count can be short.", "Energies are from the valence-band top, and states are counted down to −12 eV, or −17 for K 3p. A shell may have gaps between its marks, so its centre is a mean and needn't be a level. Weight in a distant band can pull a mark far out, and the centre too.", "The shares of the highest filled and the lowest empty state are means over any states that are degenerate with them. Those within 0.3 eV can differ, since a flatter band nearby can outweigh that state.", "The remaining notes are on the crystal's structure and ground state.", "r²SCAN puts Cu's and Ag's filled d levels too high, so such a compound's gap is typically 0.8 to 1.5 eV too narrow, and can close."], "caution": "Some of these results are doubtful; see the notes after them.", "structure": {"cell": {"a": 5.687, "b": 10.29, "c": 5.882}, "sites": [["K", "4c", 0, 0.3615, 0.25], ["Ag", "4d", 0.25, 0, 0.1351], ["C", "4c", 0, 0.7453, 0.25], ["O", "4c", 0, 0.6216, 0.25], ["O", "8f", 0.1429, 0.1944, 0.6149]], "relaxed_in": "r²SCAN", "starting_structure": "a calculated one from the Materials Cloud three-dimensional crystals database, as copied in the data set Massive Atomic Diversity"}, "values": {"filled_shells": {"K 3p": {"electrons_per_atom": 6.0, "centre_eV": -12.18, "lower_mark_eV": -12.3, "upper_mark_eV": -12.1}, "Ag 4d": {"electrons_per_atom": 9.8, "centre_eV": -3.08, "lower_mark_eV": -4.4, "upper_mark_eV": -1.6}, "C 2p": {"electrons_per_atom": 1.4, "centre_eV": -6.52, "lower_mark_eV": -7.7, "upper_mark_eV": -5.4}, "O 2p": {"electrons_per_atom": 4.8, "centre_eV": -3.76, "lower_mark_eV": -7.9, "upper_mark_eV": -1.2}}, "shares_within_0.3_eV_of_the_valence_band_top_percent": {"O 2p": 55, "Ag 4d": 36, "the rest": 8}, "shares_within_0.3_eV_of_the_conduction_band_bottom_percent": {"O 2p": 24, "Ag 4d": 18, "C 2p": 1, "the rest": 57}, "shares_of_the_highest_filled_state_percent": {"O 2p": 55, "Ag 4d": 38, "the rest": 7}, "shares_of_the_lowest_empty_state_percent": {"O 2p": 21, "Ag 4d": 20, "the rest": 59}}, "ground_state": {"method": "r²SCAN", "program": "our DFT code", "energy_above_hull_meV_per_atom": 0, "magnetic_order": "none"}, "notes_on_the_results": {"notes": ["The highest energy at which K 3p holds most of the states is −12.09 eV, and the next band begins 2.95 eV above that.", "The rest of the states lies in shells that aren't named, such as most elements' outer s, or in no orbital, as between the atoms. At the conduction-band bottom it is so large that the named shells are a poor description. Most metals' empty p shells aren't projected on, so their neighbours' counts and shares take in part of that weight."]}, "run_times": {"this_property": ["Our DFT code, r²SCAN single point with density of states (24 atoms, 75 k-points, 600-point k-mesh for the density of states): 39 s on 16 vCPUs (AMD EPYC)."]}}